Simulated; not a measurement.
{"material": "amorphous SiO₂/largely crystalline HfO₂ with an oxide layer of 75% Sc and 25% Al", "family": "dipole layers between amorphous silica and largely crystalline hafnia", "design": {"dopant": "Sc", "codopant": "Al", "share": 25}, "added_cations_1e14_per_cm2": {"Al": 1.81, "Sc": 5.44}, "method": "Learned potentials made this structure. NEP89 quenched the two films, and PET-MAD relaxed them, and then, with every mass set to 25 u, melted the middle of the stack at 5000 K, held it at 3200 K for 4.5 ps, cooled it to 1400 K in 9 ps and then to 100 K, and relaxed it. r²SCAN at 500 eV (PAW, Γ point, dipole correction) then relaxed it for up to 12 steps, towards 0.12 eV/Å. Atoms tagged 0 stayed where the potentials put them, and those tagged 2 moved as one body. The undoped stacks' and crystalline oxides' values were calculated beforehand in the DFT code, with the same PAW files. A threshold shift is the vacuum step of a blank, which is the same stack with a layer of HfO₂, less this stack's.", "check_against_measurements": "This method missed its check: for six elements, differences between mean shifts were 0.32 V off, where 0.25 was allowed and predicting no change gives 0.44. That supports a large change's direction, and not its size. The other quantities are unchecked. Measured with Al alone, in other stacks: +40 mV for each 10¹⁴/cm² (Suarez-Segovia et al., IEEE Electron Device Letters), and +0.12 V for 0.56 nm of its oxide (Zheng et al., IEEE Transactions on Electron Devices, 2022). Measured with Sc alone, in other stacks: −0.05 V for a whole film of its oxide, with fixed charge taken out (Adachi et al., ECS Transactions 11(4), 157, 2007).", "limits": "There is no silicon channel, gate metal or fixed charge, and the layer was put at the interface by hand. The potentials have no explicit long-range electrostatics. PET-MAD's energies favour large dipoles more than r²SCAN's do, so it probably exaggerates differences between layers. The slab's free faces can set its gap. The melt's height is fixed by an assumed volume for each oxide, which the added thickness mostly repeats.", "note": "This is one small glass. Its step scatters from glass to glass by 0.6 to 1.2 V, depending on the layer, so only the mean of many is a prediction. A state's shares are as the DFT code divides it among the atoms, and another division would give other shares.", "zero_of_the_shifts": "The blank only adds HfO₂ to HfO₂, which should shift nothing, yet its vacuum step lies 0.26 ± 0.05 V from that of the stack with no layer, for an unknown cause. So the zero of these shifts is unsure by about that much, and those from the blank were mostly more negative than the measured ones. This layer's mean shift is negative from the blank and positive from the stack with no layer, so the calculation doesn't show which way it moves a threshold.", "threshold_shift_of_all_cells_V": {"mean": -0.063, "standard_error": 0.067, "cells": 127, "mean_from_the_stack_with_no_layer": 0.198}, "r2SCAN": {"vacuum_step_hafnia_less_silica_eV": -1.225, "slab_gap_eV": 4.371, "highest_filled_state_shares": {"Si": 0.0, "O": 0.95, "Hf": 0.04, "Sc": 0.0, "Al": 0.0}, "lowest_empty_state_shares": {"Si": 0.01, "O": 0.27, "Hf": 0.11, "Sc": 0.6, "Al": 0.01}, "threshold_shift_V": -0.688, "largest_force_left_eV_per_angstrom": 0.042, "dopants": {"Al": {"effective_coordination_number": 4.17, "oxygen_bond_angstrom": 1.789, "share_of_its_oxygens_on_Si": 0.56, "share_of_its_oxygens_on_Hf": 0.44}, "Sc": {"effective_coordination_number": 5.52, "oxygen_bond_angstrom": 2.118, "share_of_its_oxygens_on_Si": 0.31, "share_of_its_oxygens_on_Hf": 0.69}}, "Si_O_Si_bridges": 43, "oxygens_on_one_Si": 10, "O_O_bonds": 0}, "structure_from_the_learned_potentials": {"cell_angstrom": [10.5, 10.5, 29.0], "elements": "Si Si O O O O Si Si O Si Si Si O O Si O O O O O Si Si Si O Si Si O O Si Si O Si O O O O O Si Si O O O O O O O O O O O Si O Si O O O Si O O O Si O O O O O O O O Si Si O O O O O O O O Hf Hf O Hf Hf O O Hf O O Hf Hf O O O Hf O O O O O O O Hf O O Hf Hf Hf Hf O O Hf Hf O O O Hf Hf O O O O O O Hf O O Hf Hf O O O O Hf O O Hf O O O Hf O Hf O O Sc O Sc O Sc O Sc Al O O Sc O Al O O O O Sc O", "tags": "01010001011101111101010101100000111011110001101110110101101000011001101012222211222222211221121212121111111222211221222111212212121221111122111111111111111111111111", "positions_angstrom": [[0.085, 1.847, 6.477], [1.079, 8.181, 9.509], [5.733, 1.923, 9.139], [3.962, 2.598, 12.644], [9.48, 2.924, 5.846], [9.494, 8.159, 6.417], [8.336, 3.964, 6.473], [0.473, 9.659, 14.077], [6.788, 7.422, 6.187], [2.902, 2.498, 11.455], [6.936, 2.016, 10.269], [2.497, 9.878, 11.769], [6.843, 3.628, 5.898], [3.143, 4.605, 14.441], [4.406, 7.572, 11.602], [6.118, 1.279, 14.252], [5.761, 7.108, 12.374], [9.861, 8.918, 13.198], [8.656, 5.58, 6.368], [7.952, 7.262, 13.602], [0.212, 9.227, 6.768], [0.526, 4.181, 12.792], [4.4, 2.756, 8.744], [0.368, 3.442, 14.231], [8.275, 7.118, 6.849], [8.759, 7.204, 9.961], [1.519, 9.051, 10.783], [4.267, 8.167, 5.406], [3.259, 9.254, 6.156], [3.869, 7.798, 8.524], [1.657, 8.867, 6.045], [5.261, 3.991, 6.159], [8.565, 1.639, 13.366], [8.216, 5.843, 10.604], [3.365, 6.478, 12.243], [4.216, 2.88, 5.534], [3.916, 9.095, 11.918], [7.175, 0.885, 13.06], [6.397, 6.62, 13.796], [3.538, 3.127, 10.07], [1.594, 2.156, 5.928], [10.28, 0.24, 6.281], [2.362, 7.375, 8.952], [4.652, 7.632, 9.974], [1.848, 9.8, 13.242], [8.092, 7.309, 8.469], [8.348, 1.571, 9.564], [2.587, 0.9, 11.23], [7.282, 3.506, 10.883], [3.715, 9.208, 7.726], [8.653, 4.366, 11.022], [8.357, 8.344, 11.061], [5.203, 6.975, 6.085], [9.457, 4.388, 12.414], [8.313, 3.641, 8.053], [7.374, 9.753, 13.105], [8.367, 8.569, 12.672], [0.012, 2.103, 8.078], [10.38, 7.154, 9.864], [4.516, 6.73, 7.524], [3.172, 1.799, 6.205], [5.078, 5.465, 5.459], [3.427, 1.845, 7.816], [1.514, 3.311, 11.826], [9.828, 3.747, 10.072], [3.462, 0.288, 5.648], [4.916, 3.97, 7.771], [0.368, 2.364, 16.352], [6.58, 1.123, 11.557], [9.313, 2.744, 8.947], [2.656, 5.97, 13.635], [0.502, 9.185, 8.386], [5.531, 6.103, 19.841], [4.275, 4.344, 21.782], [1.799, 2.589, 23.539], [4.608, 6.094, 23.593], [9.858, 2.587, 23.594], [1.799, 6.092, 23.54], [2.889, 6.037, 19.872], [7.149, 4.445, 16.107], [3.165, 9.591, 22.066], [7.048, 9.593, 23.538], [5.753, 7.84, 23.168], [0.501, 4.336, 23.169], [4.275, 0.842, 21.782], [1.747, 7.842, 21.581], [0.5, 7.838, 23.168], [5.847, 5.051, 17.602], [8.133, 1.067, 18.016], [0.503, 0.837, 23.169], [8.416, 9.59, 22.066], [2.831, 0.946, 18.055], [0.355, 6.016, 19.693], [9.528, 0.838, 21.781], [4.148, 2.519, 17.819], [6.998, 7.838, 21.581], [8.108, 9.635, 19.879], [1.799, 9.589, 23.539], [2.851, 9.503, 19.789], [7.049, 6.093, 23.541], [5.601, 9.7, 19.713], [0.195, 0.666, 14.588], [6.852, 4.41, 19.497], [6.402, 5.025, 14.231], [2.89, 2.678, 19.882], [1.325, 7.771, 19.44], [1.571, 4.336, 19.407], [3.164, 6.093, 22.067], [5.75, 0.84, 23.169], [4.607, 9.59, 23.593], [7.045, 2.589, 23.538], [4.126, 9.635, 18.178], [9.256, 9.543, 18.183], [9.858, 6.088, 23.591], [1.748, 4.34, 21.583], [8.138, 9.815, 16.217], [8.414, 2.587, 22.067], [8.415, 6.088, 22.066], [4.605, 2.594, 23.594], [0.242, 0.438, 17.784], [0.347, 2.559, 19.452], [0.831, 8.993, 15.519], [9.525, 4.336, 21.782], [8.047, 2.624, 20.014], [3.165, 2.593, 22.066], [6.997, 0.84, 21.582], [3.057, 4.342, 17.753], [5.75, 4.342, 23.17], [9.571, 2.606, 17.888], [6.995, 4.342, 21.583], [8.105, 6.085, 19.877], [1.748, 0.843, 21.581], [9.526, 7.839, 21.779], [6.633, 7.886, 19.529], [3.21, 9.661, 16.325], [0.377, 4.51, 17.629], [6.749, 0.96, 19.503], [10.413, 7.872, 17.923], [4.276, 7.842, 21.78], [9.858, 9.588, 23.593], [1.424, 0.763, 19.532], [8.236, 4.167, 17.991], [4.213, 6.123, 18.298], [0.292, 9.542, 19.804], [1.139, 5.642, 13.123], [4.465, 2.942, 14.458], [8.345, 2.68, 15.841], [6.93, 1.041, 16.155], [5.926, 7.41, 15.124], [7.66, 7.886, 15.902], [5.158, 7.89, 17.987], [9.381, 6.093, 18.154], [2.319, 8.173, 16.038], [5.602, 2.889, 16.276], [2.679, 7.07, 14.792], [1.628, 3.874, 15.946], [8.418, 5.999, 16.184], [9.686, 2.141, 14.662], [5.59, 2.714, 19.258], [2.588, 7.497, 17.711], [5.445, 0.666, 17.644], [7.886, 7.873, 17.964], [1.631, 0.64, 16.242], [3.007, 2.308, 15.848]]}, "structure_after_r2SCAN": {"cell_angstrom": [10.5, 10.5, 29.0], "elements": "Si Si O O O O Si Si O Si Si Si O O Si O O O O O Si Si Si O Si Si O O Si Si O Si O O O O O Si Si O O O O O O O O O O O Si O Si O O O Si O O O Si O O O O O O O O Si Si O O O O O O O O Hf Hf O Hf Hf O O Hf O O Hf Hf O O O Hf O O O O O O O Hf O O Hf Hf Hf Hf O O Hf Hf O O O Hf Hf O O O O O O Hf O O Hf Hf O O O O Hf O O Hf O O O Hf O Hf O O Sc O Sc O Sc O Sc Al O O Sc O Al O O O O Sc O", "tags": "01010001011101111101010101100000111011110001101110110101101000011001101012222211222222211221121212121111111222211221222111212212121221111122111111111111111111111111", "positions_angstrom": [[0.085, 1.847, 6.477], [1.093, 8.197, 9.513], [5.733, 1.923, 9.139], [3.906, 2.664, 12.596], [9.48, 2.924, 5.846], [9.494, 8.159, 6.417], [8.336, 3.964, 6.473], [0.513, 9.902, 13.953], [6.788, 7.422, 6.187], [2.876, 2.598, 11.385], [6.935, 2.062, 10.247], [2.53, 10.013, 11.674], [6.843, 3.628, 5.898], [3.192, 4.827, 14.302], [4.478, 7.773, 11.537], [6.148, 1.45, 14.18], [5.854, 7.333, 12.265], [9.934, 9.145, 13.049], [8.656, 5.58, 6.368], [8.048, 7.437, 13.499], [0.212, 9.227, 6.768], [0.564, 4.366, 12.668], [4.4, 2.756, 8.744], [0.434, 3.669, 14.124], [8.275, 7.118, 6.849], [8.765, 7.257, 9.949], [1.566, 9.098, 10.754], [4.267, 8.167, 5.406], [3.259, 9.254, 6.156], [3.869, 7.798, 8.524], [1.657, 8.867, 6.045], [5.261, 3.991, 6.159], [8.576, 1.834, 13.25], [8.184, 5.918, 10.605], [3.439, 6.699, 12.183], [4.216, 2.88, 5.534], [3.986, 9.3, 11.815], [7.205, 1.028, 13.007], [6.481, 6.833, 13.673], [3.558, 3.226, 10.035], [1.594, 2.156, 5.928], [10.28, 0.24, 6.281], [2.362, 7.375, 8.952], [4.7, 7.737, 9.923], [1.917, 9.989, 13.163], [8.092, 7.309, 8.469], [8.354, 1.584, 9.583], [2.543, 1.019, 11.094], [7.276, 3.559, 10.851], [3.715, 9.208, 7.726], [8.638, 4.436, 10.981], [8.382, 8.47, 10.975], [5.203, 6.975, 6.085], [9.477, 4.53, 12.35], [8.313, 3.641, 8.053], [7.449, 9.905, 13.075], [8.439, 8.745, 12.573], [0.012, 2.103, 8.078], [10.39, 7.178, 9.887], [4.516, 6.73, 7.524], [3.172, 1.799, 6.205], [5.078, 5.465, 5.459], [3.427, 1.845, 7.816], [1.506, 3.446, 11.714], [9.809, 3.791, 10.043], [3.462, 0.288, 5.648], [4.916, 3.97, 7.771], [0.447, 2.63, 16.223], [6.55, 1.192, 11.532], [9.313, 2.744, 8.947], [2.676, 6.183, 13.524], [0.502, 9.185, 8.386], [5.503, 6.398, 19.687], [4.22, 4.659, 21.621], [1.744, 2.903, 23.379], [4.553, 6.408, 23.433], [9.802, 2.901, 23.434], [1.744, 6.406, 23.38], [2.868, 6.344, 19.716], [7.179, 4.72, 15.984], [3.11, 9.905, 21.906], [6.993, 9.907, 23.378], [5.698, 8.154, 23.008], [0.446, 4.651, 23.009], [4.22, 1.156, 21.622], [1.692, 8.156, 21.42], [0.445, 8.152, 23.008], [5.86, 5.367, 17.441], [8.146, 1.382, 17.88], [0.448, 1.152, 23.009], [8.361, 9.904, 21.906], [2.836, 1.237, 17.915], [0.336, 6.306, 19.54], [9.472, 1.153, 21.621], [4.153, 2.807, 17.669], [6.943, 8.152, 21.421], [8.077, 9.949, 19.722], [1.744, 9.904, 23.379], [2.821, 9.795, 19.631], [6.994, 6.407, 23.38], [5.575, 10.009, 19.567], [0.246, 0.924, 14.43], [6.836, 4.71, 19.339], [6.459, 5.245, 14.089], [2.881, 2.995, 19.719], [1.308, 8.062, 19.287], [1.563, 4.634, 19.25], [3.109, 6.408, 21.906], [5.695, 1.154, 23.008], [4.552, 9.904, 23.433], [6.99, 2.904, 23.378], [4.13, 9.948, 18.045], [9.253, 9.842, 18.043], [9.803, 6.402, 23.431], [1.693, 4.655, 21.423], [8.19, 10.112, 16.082], [8.359, 2.902, 21.907], [8.36, 6.403, 21.906], [4.55, 2.908, 23.434], [0.248, 0.721, 17.624], [0.344, 2.854, 19.296], [0.829, 9.252, 15.406], [9.47, 4.65, 21.622], [8.009, 2.936, 19.869], [3.11, 2.907, 21.906], [6.942, 1.154, 21.422], [3.062, 4.627, 17.588], [5.695, 4.656, 23.01], [9.608, 2.902, 17.71], [6.94, 4.656, 21.423], [8.073, 6.399, 19.713], [1.693, 1.157, 21.421], [9.471, 8.153, 21.619], [6.606, 8.184, 19.366], [3.22, 9.915, 16.185], [0.378, 4.793, 17.469], [6.743, 1.27, 19.35], [10.395, 8.163, 17.782], [4.221, 8.156, 21.62], [9.802, 9.902, 23.433], [1.399, 1.048, 19.372], [8.24, 4.446, 17.846], [4.206, 6.416, 18.143], [0.263, 9.843, 19.659], [1.189, 5.832, 12.935], [4.507, 3.156, 14.338], [8.418, 2.962, 15.692], [6.976, 1.323, 16.052], [5.987, 7.649, 14.976], [7.708, 8.176, 15.753], [5.134, 8.191, 17.84], [9.373, 6.38, 18.015], [2.318, 8.432, 15.903], [5.66, 3.18, 16.138], [2.617, 7.266, 14.696], [1.673, 4.146, 15.819], [8.434, 6.294, 16.056], [9.723, 2.383, 14.506], [5.583, 3.026, 19.093], [2.558, 7.753, 17.561], [5.453, 0.966, 17.499], [7.869, 8.184, 17.811], [1.674, 0.914, 16.092], [3.064, 2.566, 15.722]]}, "run_times": ["melt and quench of 2 cells with the learned potential PET-MAD, 64 runs (164 atoms): 2,057 to 5,938 s each on 4 vCPUs (AMD EPYC, Intel Xeon).", "r²SCAN relaxation, 128 runs (164 atoms): 103 to 852 s each on 16 vCPUs (AMD EPYC, Intel Xeon).", "HSE06 single point, 4 runs (164 atoms): 403 to 654 s each on 16 vCPUs (AMD EPYC)."]}